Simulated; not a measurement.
{"formula": "BeGeAsP", "space_group": "Cc", "property": "relaxed structure and formation energy", "method": {"name": "r²SCAN", "program": "dft", "known_error": "On compounds other than oxides and halides in our tests, it missed measured formation enthalpies by 0.06 eV per atom and volumes by 1.6% on average. Its competing phases and elements may have used any of our builds. Put on one zero, their energies agreed within 0.13 meV per atom in nine of ten, but about one magnetic run in fifty ended in another state."}, "notes": ["A learned potential took the relaxation's first steps, and DFT finished it. No distortion of lower symmetry was looked for, except any that an order of spins or orbitals brings, so the crystal may be unstable against one.", "The hull is built from a list of measured and predicted phases of these elements, in the same method. Most of those were relaxed by a learned potential and then loosely by DFT, which in a few left the potential's cell as it was.", "The formation energy is relative to hcp Be, diamond Ge, black As (not its usual form) and black P (measured enthalpies usually start from red P or else from white P, which lies higher).", "Our list of phases has no other structure of this formula, so none was compared."], "structure": {"cell": {"a": 7.485, "b": 7.485, "c": 6.491, "beta": 125.17}, "sites": [["Be", "4a", 0, 0.1336, 0], ["Ge", "4a", 0.0134, 0.3802, 0.5], ["As", "4a", 0.1179, 0.1106, 0.7502], ["P", "4a", 0.1448, 0.3625, 0.2499]], "relaxed_in": "r²SCAN", "before_relaxation": {"source": "a calculated one from the Open Quantum Materials Database", "space_group": "Cc", "cell": {"a": 7.522, "b": 7.524, "c": 6.535, "beta": 125.08}, "sites": [["Be", "4a", 0, 0.135, 0], ["Ge", "4a", 0.0142, 0.3803, 0.5], ["As", "4a", 0.1159, 0.1078, 0.75], ["P", "4a", 0.1474, 0.3608, 0.25]]}}, "values": {"formation_energy_eV_per_atom": -0.289, "energy_above_hull_meV_per_atom": 3, "cohesive_energy_eV_per_atom": 3.77, "band_gap_eV": 0.97, "gap_is_direct": false, "least_direct_gap_eV": 1.38, "density_g_per_cm3": 4.19, "volume_Å3_per_atom": 18.58, "magnetic_order": "none", "dimensions_of_bonding": 3, "is_polar": true, "nearest_neighbours_Å": {"Be–P": 2.17, "Be–As": 2.26, "Ge–P": 2.34}, "neighbours": {"Be": "2 P at 2.17 and 2.18 Å and 2 As at 2.26 Å [BeP₂As₂ tetrahedron, angles 106 to 115°]", "Ge": "2 P at 2.34 Å and 2 As at 2.42 Å [GeP₂As₂ tetrahedron, angles 106 to 112°]", "As": "2 Be at 2.26 Å and 2 Ge at 2.42 Å", "P": "2 Be at 2.17 and 2.18 Å and 2 Ge at 2.34 Å"}, "shortest_distances_of_other_pairs_Å": {"Be–Ge": 3.64, "Be–Be": 3.69, "Ge–Ge": 3.71}, "lowest_mixture_of_other_formulas": [{"formula": "BeGeAs2", "space_group": "I-42d", "share_of_atoms": 0.5, "formation_energy_eV_per_atom": -0.244, "structure_is_from": "the Materials Project"}, {"formula": "BeGeP2", "space_group": "I-42d", "share_of_atoms": 0.5, "formation_energy_eV_per_atom": -0.341, "structure_is_from": "the Materials Project"}], "energy_above_that_mixture_meV_per_atom": 3}, "notes_on_the_results": {"notes": ["Through its 2 As and 2 P, Be shares corners with 4 Be (Be–P/As–Be 115 to 116°) and 8 Ge. Through its 2 As and 2 P, Ge shares corners with 8 Be and 4 Ge (Ge–P/As–Ge 103 to 105°).", "No moments survive from a start with parallel spins.", "The band gap is indirect, from Γ to a point near k = (0, 0, 0.45). The least direct gap lies at a point near k = (0.02, 0, 0.03). Here k is in the reciprocal axes of the conventional cell.", "At its size, the gap in r²SCAN is typically 20 to 40% too narrow, by our tests, and can be under half the real one."]}, "run_times": {"relaxation_and_ground_state": ["The learned potential PET-MAD, first guess at the structure, which DFT may not use (8 atoms): 12 s on 4 vCPUs (Intel Xeon).", "r²SCAN single point, 2 runs (8 atoms): 8 s (75 k-points, spin-polarised) and 10 s (245 k-points) on 4 vCPUs.", "r²SCAN relaxation (8 atoms, 75 k-points, 5 steps): 9 s on 4 vCPUs (AMD EPYC 9R45).", "r²SCAN single point with band energies (8 atoms, 147 k-points, bands at 243 k-points): 12 s on 16 vCPUs (AMD EPYC).", "r²SCAN single point with band energies, 2 runs (8 atoms, 147 k-points): 6 s (bands at 10 k-points) and 8 s (bands at 20 k-points) on 4 vCPUs.", "r²SCAN single point with band energies (8 atoms, 147 k-points, bands at 30 k-points): 3 s on one H100 GPU.", "Together these used 6.7 vCPU-minutes and 3 s of an H100."]}}